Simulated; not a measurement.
{"formula": "Sc4AsTe3", "space_group": "Cmmm", "property": "surface energy and work function", "of": {"face": "(1 1 0)", "termination": "half a plane of Te, with 2 Sc at 1.86 Å beneath it as cut"}, "method": {"name": "r²SCAN on a slab", "program": "dft", "known_error": "In our r²SCAN tests, work functions were 0.2 eV too low on average and up to 0.7 (37 faces of 16 crystals), and five elements' mean surface energies within 21% of measurement; compounds' are untested."}, "notes": ["The surface stress is rough: in our test on one face of a metal, it went from 0.8 to 1.9 N/m with the mesh and the thickness.", "The cut leaves half of one plane on each side, and a face that ends in a whole plane can have very different values.", "The cut breaks 20.8 Sc–Te (2.90 to 3.14 Å) bonds per nm², for the two new faces together.", "The slab is bare and stoichiometric. A learned potential (PET-OMat) chose its cut and starting positions, from which r²SCAN relaxed it. A reconstruction may have been missed, and no other thickness was tried.", "The values leave out spin–orbit coupling."], "values": {"surface_energy_J_per_m2": 0.84, "work_function_eV": 4.54, "tensile_surface_stress_averaged_over_directions_N_per_m": 1.0, "outer_atoms_move_out_from_slab_middle_A": {"Te": {"least": -0.12, "greatest": 0.05}}}, "structure": {"cell": {"a": 8.269, "b": 11.612, "c": 4.052}, "sites": [["Sc", "4g", 0.2818, 0, 0], ["Sc", "4j", 0, 0.2705, 0.5], ["As", "2c", 0.5, 0, 0.5], ["Te", "2d", 0, 0, 0.5], ["Te", "4e", 0.25, 0.25, 0]], "relaxed_in": "r²SCAN", "starting_structure": "a calculated one from the Alexandria database", "slab": {"atoms": 32, "thickness_A": 13.5, "surface_cell": {"a": 7.13, "b": 8.1, "gamma": 90.0}}}, "ground_state": {"method": "r²SCAN", "program": "dft", "energy_above_hull_meV_per_atom": 49, "magnetic_order": "none"}, "run_times": {"this_property": ["The learned potential PET-OMat, first guess at the structure, which DFT may not use (8 atoms): 9 s on 4 vCPUs (Intel Xeon).", "The learned potential PET-OMat, screening and relaxations of candidate slabs, 3 runs (at most 112 atoms): from 39 s (1 face) to 3.4 min (13 faces) on 16 vCPUs (AMD EPYC), summing to 5.0 min.", "r²SCAN relaxation in a fixed cell, 3 runs (cell with vacuum): from 31 s (24 atoms, 45 k-points, 4 steps) to 67 s (32 atoms, 30 k-points, 5 steps) on 16 vCPUs, summing to 2.2 min.", "r²SCAN single point, 6 runs: from 19 s (8 atoms, 1,127 k-points) to 73 s (32 atoms, 56 k-points, cell with vacuum) on 16 vCPUs, summing to 4.0 min.", "Together these used 3.0 vCPU-hours.", "These runs were for 3 cuts of its faces together."]}}